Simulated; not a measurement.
{"formula": "Ca3CrN3", "space_group": "Cmcm", "property": "surface energy and band edges", "of": {"face": "(1 1 0)", "termination": "Ca, with N at 0.11 Å and Ca at 0.38 Å beneath it as cut"}, "method": {"name": "r²SCAN on a slab, with HSE06 for the band edges that are marked so", "program": "dft", "known_error": "Magnets with a gap are untested, and on ten faces of other crystals ionisation energies were on average 0.8 eV too low in r²SCAN and 0.4 eV off in HSE06, and up to 1.7 and 1.1 too low."}, "notes": ["The slab was started in the crystal's magnetic order, and no other was tried at the face.", "The band edges given are the crystal's own.", "The surface stress is rough: in our test on one face of a metal, it went from 0.8 to 1.9 N/m with the mesh and the thickness.", "The moments are sizes, for each element's outermost atoms, however deep those lie. Each is within a sphere whose radius is about 0.4 of its atom's shortest bond, so a change in that bond at the face changes the value by that alone.", "The cut breaks 24.1 Ca–N (2.37 to 2.71 Å) bonds per nm², for the two new faces together.", "The slab's atoms weren't shaken in DFT, so any distortion that orders the orbitals at the face may have been missed. In our tests with a U on six faces whose ions have a choice of orbitals, shaking lowered two surface energies, by 12 and 23%.", "The slab is bare and stoichiometric. A learned potential (PET-OMat) chose its cut and starting positions, from which r²SCAN relaxed it, with its middle held. A reconstruction may have been missed.", "The remaining notes are on the crystal's structure and ground state.", "r²SCAN can choose the wrong magnetic order, or give one to a crystal that really has none."], "caution": "Some of these results are doubtful; see the notes after them.", "values": {"surface_energy_J_per_m2": 1.4, "ionisation_energy_eV": 3.19, "electron_affinity_eV": 2.73, "ionisation_energy_hse06_eV": 4.13, "electron_affinity_hse06_eV": 2.49, "work_function_eV": 2.79, "gap_at_face_eV": 0.0, "tensile_surface_stress_averaged_over_directions_N_per_m": -0.2, "outer_atoms_move_out_from_slab_middle_A": {"Ca": 0.08}, "moment_within_spheres_of_topmost_atoms_μB": {"Cr": 0.02}, "their_moment_within_spheres_in_the_crystal_μB": {"Cr": 0.71}}, "structure": {"cell": {"a": 8.437, "b": 10.201, "c": 5.018}, "sites": [["Ca", "4c", 0, 0.1078, 0.25], ["Ca", "8g", 0.2157, 0.3828, 0.25], ["Cr", "4c", 0, 0.6951, 0.25], ["N", "4c", 0, 0.8751, 0.25], ["N", "8g", 0.1914, 0.628, 0.25]], "relaxed_in": "r²SCAN", "starting_structure": "a measured one from the Crystallography Open Database", "slab": {"atoms": 42, "thickness_A": 19.5, "surface_cell": {"a": 5.02, "b": 6.62, "gamma": 90.0}}}, "ground_state": {"method": "r²SCAN", "program": "dft", "energy_above_hull_meV_per_atom": 0, "magnetic_order": "antiferromagnetic"}, "notes_on_the_results": {"notes": ["The slab has next to no gap. That may be because its faces have states of their own, but also because its d or f electrons have filled other orbitals than in the crystal, so all its values are doubtful.", "HSE06 was run on a mesh that is coarse for a slab with no gap, so its band edges are less sure.", "The surface stress isn't converged with thickness: a thinner slab gives -0.5 N/m.", "The remaining notes are on the crystal's structure and ground state.", "An estimate puts this formula's other structure higher. It rests on a stored DFT result in the DFT code's r²SCAN+rVV10, shifted by a fit to the scale of the DFT code's r²SCAN. Only the shift depends on a structure that a learned potential relaxed.", "Without a U, the gap in r²SCAN of a compound with moments on an open d shell can be several times too narrow."]}, "run_times": {"this_property": ["The learned potential PET-OMat, first guess at the structure, which DFT may not use (14 atoms): 12 s on 4 vCPUs (Intel Xeon).", "The learned potential PET-OMat, screening and relaxations of candidate slabs, 3 runs (at most 96 atoms): from 44 s (1 face) to 4.5 min (12 faces) on 16 vCPUs (AMD EPYC), summing to 7.0 min.", "r²SCAN relaxation in a fixed cell, 7 runs (spin-polarised, cell with vacuum): from 51 s (56 atoms, 15 k-points, 3 steps) to 7.8 min (42 atoms, 48 k-points, 5 steps) on 16 vCPUs (AMD EPYC), summing to 16 min.", "r²SCAN single point, 12 runs (spin-polarised): from 17 s (14 atoms, 175 k-points) to 4.7 min (42 atoms, 99 k-points, cell with vacuum) on 16 vCPUs (AMD EPYC), summing to 17 min.", "r²SCAN single point with band energies, 3 runs (spin-polarised, cell with vacuum): from 2.7 min (56 atoms, 25 k-points, bands at 13 k-points) to 5.1 min (42 atoms, 99 k-points, bands at 22 k-points) on 16 vCPUs (AMD EPYC), summing to 11 min.", "r²SCAN single point with band energies, 2 runs (14 atoms, bands at 1 k-point, spin-polarised): 21 s (36 k-points) and 33 s (90 k-points) on 4 vCPUs (AMD EPYC).", "HSE06 single point with band energies (14 atoms, 36 k-points, bands at 2 k-points, spin-polarised): 60 s on 16 vCPUs (AMD EPYC).", "HSE06 single point, 3 runs (spin-polarised, cell with vacuum): from 46 min (42 atoms, 9 k-points) to 67 min (28 atoms, 16 k-points) on 16 vCPUs (AMD EPYC), summing to 2.7 h.", "Together these used 57 vCPU-hours.", "These runs were for 3 cuts of its faces together."]}}